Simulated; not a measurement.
{"material": "amorphous Ga₇₈Sn₂₂ oxide", "nominal_atomic_percent": {"Ga": 29.89, "O": 61.69, "Sn": 8.43}, "how_its_cells_were_made": "The learned potential PET-MAD-S 1.6 cooled 6 melts of about 100 atoms (starting temperature 3100 to 3900 K) at 69 to 85 K/ps, with its pressure corrected to DFT's, to 45% of their starting temperature, and then to 300 K in a few ps. VASP, in r²SCAN+rVV10 without spin, then relaxed each glass's atoms and volume at 0 K. Springs kept the hot anions from pairing. So fast a quench leaves more disorder than a real glass has, and the composition may really crystallise or unmix.", "cell": "Number 1 of 6. One cell's values scatter about the glass's.", "atoms_in_the_cell": {"Ga": 30, "O": 61, "Sn": 8}, "structure": {"method": "A learned potential's quench, last relaxed in r²SCAN+rVV10 by our DFT code.", "cubic_cell_side_angstrom": 10.684, "positions_angstrom": {"Ga": [[7.74, 2.22, 9.36], [3.43, 7.1, 4.3], [10.62, 0.76, 9.24], [2.53, 3.07, 1.81], [8.6, 4.78, 10.15], [7.66, 8.14, 7.88], [3.51, 10.36, 8.31], [2.02, 0.42, 0.3], [9.2, 6.06, 1.97], [0.0, 8.21, 8.44], [6.64, 7.14, 10.35], [7.45, 0.95, 1.75], [6.2, 5.81, 5.27], [10.55, 10.09, 6.27], [4.39, 4.79, 2.93], [9.23, 5.79, 6.33], [9.84, 3.33, 1.72], [2.07, 9.71, 3.34], [1.87, 8.32, 0.06], [0.74, 7.53, 5.36], [8.41, 2.21, 6.34], [10.43, 3.63, 8.0], [4.51, 1.39, 2.42], [6.29, 10.03, 10.15], [8.34, 8.16, 4.31], [3.61, 5.57, 10.54], [2.67, 2.87, 8.62], [2.85, 7.32, 7.65], [7.28, 3.41, 3.43], [0.94, 5.58, 10.25]], "O": [[3.28, 1.6, 0.93], [10.55, 5.12, 1.1], [1.75, 7.95, 3.89], [9.54, 2.06, 8.46], [8.09, 9.93, 1.86], [3.68, 3.17, 5.82], [9.19, 3.96, 6.64], [6.06, 4.84, 3.71], [6.7, 6.68, 8.48], [2.89, 5.28, 3.95], [3.85, 8.89, 7.21], [7.6, 8.8, 9.61], [9.3, 7.71, 2.71], [4.52, 6.88, 2.71], [10.15, 5.03, 9.14], [1.46, 3.75, 7.38], [6.66, 8.8, 3.99], [7.08, 2.59, 5.1], [2.26, 4.3, 9.89], [2.35, 9.52, 1.45], [7.93, 6.5, 5.23], [3.59, 4.48, 1.34], [1.26, 0.05, 5.17], [0.23, 10.26, 2.94], [1.4, 7.09, 8.92], [1.48, 1.72, 9.58], [4.86, 0.65, 5.76], [5.48, 5.6, 10.53], [5.64, 8.48, 0.51], [1.23, 2.69, 4.89], [8.84, 3.1, 0.21], [6.0, 4.57, 6.62], [2.27, 6.64, 0.56], [1.07, 8.58, 6.86], [4.54, 3.19, 8.4], [7.07, 9.21, 6.58], [9.82, 8.69, 5.22], [10.12, 10.03, 8.14], [8.1, 6.25, 0.45], [4.03, 9.08, 4.09], [5.55, 10.64, 1.99], [8.74, 4.48, 2.85], [0.79, 2.59, 2.21], [2.77, 1.15, 7.44], [0.02, 0.27, 0.33], [5.03, 0.08, 9.15], [2.97, 0.67, 3.47], [7.32, 0.88, 10.53], [6.37, 2.33, 2.25], [0.13, 5.76, 5.38], [3.88, 6.15, 8.63], [2.46, 6.46, 6.09], [7.09, 1.79, 7.59], [10.63, 8.22, 10.67], [9.0, 1.9, 2.83], [9.28, 7.22, 7.63], [2.26, 9.75, 9.58], [9.59, 0.99, 5.61], [3.86, 2.94, 3.21], [4.98, 7.12, 5.53], [7.29, 4.01, 9.1]], "Sn": [[0.02, 1.37, 3.86], [9.88, 9.41, 1.42], [5.32, 8.71, 2.48], [5.3, 9.21, 5.72], [5.48, 2.52, 6.56], [1.97, 4.5, 5.55], [5.57, 5.01, 8.54], [2.86, 1.35, 5.38]]}}, "density": {"method": "The volume that VASP's r²SCAN+rVV10 gave after the learned potential's quench.", "known_error": "It was 4% from the measured density (root mean square) in 45 oxide glasses and dense films.", "g_per_cm3": 5.47}, "thermal_conductivity": {"method": "Calculated by the harmonic theory of Allen and Feldman, in r²SCAN+rVV10 without spin, by our plane-wave PAW DFT code. That relaxed the cell's atoms again at its volume, to 0.003 eV/Å, and found its force constants by perturbation theory, at 500 eV and Γ. They were interpolated to 4×4×4 wavevectors, with the long-ranged forces of the Born charges. A mode's diffusivity sums its couplings to the others by the heat flux, and we gave that sum's delta function a Gaussian's standard deviation of 1.1 meV, which is four spacings of the lower half of the modes. The modes have Bose–Einstein statistics, and the structure is frozen at every temperature. Anharmonicity, the long free paths of sound waves, any electrons' heat and a film's interfaces are left out.", "known_error": "It usually reads low, and it failed its check on films. For about 55 bulk oxide glasses at room temperature, it gave a median 0.8 of the measured value, and 0.65 to 1.1 for eight in ten. About a quarter of those were measured as diffusivities, which we multiplied by our own heat capacities. For 19 oxide and nitride films the median was 0.8 too, but that range was 0.5 to 1.6, and it predicted the changes between one laboratory's films no better than assuming none. In–Zn and In–Ga–Zn oxides read 0.45 to 0.75, and no oxide of Hf or Zr could be checked. Other temperatures are nearly unchecked, and the cold values can be much lower still, as Si₃N₄'s was at 100 K.", "at_300_k_w_per_m_k": 0.853, "along_x_y_and_z_at_300_k_w_per_m_k": [0.828, 0.947, 0.784], "by_temperature_w_per_m_k": {"100 K": 0.455, "150 K": 0.614, "200 K": 0.723, "250 K": 0.799, "300 K": 0.853, "400 K": 0.92, "500 K": 0.957, "600 K": 0.979}}, "dielectric_response": {"method": "Perturbation theory in r²SCAN+rVV10 by our DFT code, on a shifted 2×2×2 mesh, with the ions' part from the harmonic modes at Γ. One soft mode can dominate that part in a cell.", "known_error": "These weren't themselves checked against measurements. In 356 oxide cells both constants were a median 2% above those of a method in VASP, whose static constant erred by about 25% against measured oxides. That one was 1.6 to 1.8 times too high for five of nine films with much La or Zr, and only 0.4 to 0.6 of the four highest measured constants, those of Nb₂O₅, SrTa₂O₆, LaLuO₃ and a bismuth borate.", "electronic_dielectric_constant": 3.75, "static_dielectric_constant": 11.9, "mean_born_charges_e": {"Ga": 2.98, "O": -1.99, "Sn": 4.03}}, "run_times": ["r²SCAN+rVV10 relaxation, perturbation theory with a field and Allen–Feldman sums in our DFT code (99 atoms): 583 s on 16 vCPUs (AMD EPYC)."]}